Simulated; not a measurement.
{"formula": "Cu6Sn5", "space_group": "C2/c", "property": "the elastic constants, and the bulk, shear and Young's moduli", "method": {"name": "small strains, starting from the crystal as relaxed in optB86b-vdW", "program": "VASP 6.6.1", "run_in": "optB86b-vdW", "as_run": ["VASP strained the relaxed crystal, in optB86b-vdW."], "in_general": "The cell is strained slightly along each independent direction, its atoms are relaxed, and the elastic constants are read from the stresses, in the ground state's own method and magnetic order. The moduli are Hill's means for a dense polycrystal at 0 K. They say how a perfect crystal gives at first, and nothing of when it yields or breaks. Our DFT code, VASP or ABINIT gives the forces and stresses, and our own scripts fit the constants to them. Outside our DFT code they also relax the atoms, and they correct VASP's stress for its cutoff."}, "notes": ["VASP strained the relaxed crystal, in optB86b-vdW."], "structure": {"cell": {"a": 11.036, "b": 7.317, "c": 9.88, "beta": 98.65}, "sites": [["Cu", "4a", 0, 0, 0], ["Cu", "4e", 0, 0.1599, 0.25], ["Cu", "8f", 0.1015, 0.4718, 0.2036], ["Cu", "8f", 0.1933, 0.0052, 0.8901], ["Sn", "4e", 0, 0.7989, 0.25], ["Sn", "8f", 0.108, 0.3375, 0.4716], ["Sn", "8f", 0.2137, 0.1541, 0.1425]], "relaxed_in": "optB86b-vdW", "starting_structure": "a measured one from the Crystallography Open Database"}, "values": {"bulk_modulus_in_GPa": 86, "shear_modulus_in_GPa": 38, "Young's_modulus_in_GPa": 100}, "notes_on_the_results": {"notes": ["Elastic constants in GPa (atoms relaxed under strains of about 2%, x along a and y in the plane of a and b): C₁₁ = 145, C₁₂ = 59.8, C₁₃ = 57.2, C₂₂ = 141, C₂₃ = 61.5, C₃₃ = 134, C₄₄ = 32.5, C₅₅ = 40.1, C₆₆ = 39.4, C₁₅ = −6.2, C₂₅ = 4.9, C₃₅ = 0.0, C₄₆ = −0.4.", "A polycrystal, by Hill's mean: bulk modulus 86.3 GPa, shear modulus 38.2 GPa, Young's modulus 99.9 GPa, Poisson's ratio 0.31."]}, "run_times": {"this_calculation": ["The learned potential PET-OMat, finite-difference Hessian to precondition DFT's relaxation, 8 runs (22 atoms): 12 to 16 s each on 4 vCPUs (AMD EPYC), summing to 1.9 min.", "VASP, optB86b-vdW relaxation in a fixed cell for the elastic constants, 8 runs (22 atoms, 486 k-points): from 66 min (5 steps) to 3.0 h (4 steps) on 32 vCPUs, summing to 16 h.", "Together these used 514 vCPU-hours."]}}